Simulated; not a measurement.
{"formula": "NaTlCd2Cl6", "space_group": "C2/c", "property": "Bader charges", "method": {"name": "r²SCAN+rVV10, with Bader's analysis of the density", "program": "our DFT code", "known_error": "In our tests on over 100 crystals, our DFT code's and VASP's mean charges of an element differed by 0.01 e in the median, and by about 0.3 e at most, in perchlorates, where our DFT code's match a calculation with all the electrons."}, "notes": ["Sites are numbered by element in the order of the structure's list, and are given only where an element's atoms differ by 0.05 e or more.", "A Bader charge is not an oxidation state: in a salt it's usually smaller, and in an alloy it also counts how the atoms share the space.", "Our own script averages the atoms' charges, and gives any maximum of the density on a bond between two like atoms of a non-metal or metalloid to those atoms.", "The values leave out spin–orbit coupling.", "The remaining notes are on the crystal's structure and ground state.", "Without spin–orbit coupling, the gap in r²SCAN+rVV10 of a halide of Tl or Pb is typically about 10% too narrow.", "With spin–orbit coupling a gap in r²SCAN+rVV10 is usually too narrow, so it needn't be nearer the real one than the gap without."], "caution": "The crystal's structure or ground state is in some doubt; see the notes after the results.", "structure": {"cell": {"a": 15.274, "b": 11.121, "c": 7.026, "beta": 106.89}, "sites": [["Na", "4e", 0, 0.1268, 0.25], ["Tl", "4e", 0, 0.5164, 0.25], ["Cd", "8f", 0.1668, 0.1603, 0.8205], ["Cl", "8f", 0.0818, 0.2891, 0.541], ["Cl", "8f", 0.1633, 0.3441, 0.0742], ["Cl", "8f", 0.119, 0.0249, 0.0612]], "relaxed_in": "r²SCAN+rVV10", "starting_structure": "a calculated one from the Alexandria database"}, "values": {"mean_charges_e": {"Na": 0.89, "Tl": 0.76, "Cd": 1.2, "Cl": -0.68}, "charges_of_unlike_sites_e": {"Cl1": -0.68, "Cl2": -0.65, "Cl3": -0.7}, "mean_basin_volumes_Å3": {"Na": 9.5, "Tl": 29.2, "Cd": 18.3, "Cl": 32.4}}, "ground_state": {"method": "r²SCAN+rVV10", "program": "our DFT code", "energy_above_hull_meV_per_atom": 94, "magnetic_order": "none"}, "notes_on_the_results": {"notes": ["The basins leave out 6% of the cell, where the density is under 0.001 electrons per bohr³.", "The remaining notes are on the crystal's structure and ground state.", "The crystal's relaxation moved far from the starting structure."]}, "run_times": {"this_property": ["Our DFT code, r²SCAN+rVV10 single point with Bader charges (20 atoms, 75 k-points): 27 s on 16 vCPUs (Intel Xeon)."]}}